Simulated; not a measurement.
{"formula": "SrCaAgSi3", "space_group": "Fmmm", "property": "optical response and colour of a metal", "method": {"name": "r²SCAN", "program": "dft", "known_error": "In our tests on 21 metals, its reflectance near 633 nm missed the measured one by 4 percentage points in the median, but by 19 to 28 in copper, TiN and AuAl₂, and in an earlier test by 38 in VN."}, "notes": ["The spectrum is that of independent particles, without local fields or spin–orbit coupling. The free electrons' damping isn't calculated, but taken as 0.1 eV. The transitions between bands are smeared by 0.1 eV, and their lifetimes, which would smooth peaks and dips, are left out.", "A reflectance is a flat surface's at normal incidence, and the colour is that of its mirror reflection in daylight. They and ε are means over polarisations. The film is free-standing and has that mean ε, and the sunlight is AM1.5G. The sphere is far smaller than the wavelength, and a value for a range is a mean over photon energy.", "The lowest plasmon is taken as the first energy at which ε₁ rises through zero with an ε₂ under 2, or under 5 if that zero is sharp. The strongest peak of energy loss can lie far higher. Over 8 eV ε₁ often grazes zero, so the plasmon can be many eV wide, and another zero could have counted. Its energy hasn't been tested against measurement."], "values": {"unscreened_plasma_energy_of_free_electrons_eV": 1.81, "least_unscreened_plasma_energy_over_polarisations_eV": 1.43, "polarisation_of_plasmon_and_onset": "along a", "lowest_plasmon_eV": 12.98, "interband_onset_eV": null, "reflectance_percent": {"450 nm": 46, "550 nm": 39, "633 nm": 38, "650 nm": 38}, "permittivity_at_633_nm": {"ε1": 12, "ε2": 12}, "interband_ε2": {"0.5 eV": 11, "0.75 eV": 16, "1 eV": 17, "1.25 eV": 10, "1.5 eV": 7.9, "2 eV": 12, "3 eV": 14, "5 eV": 7.6}, "colour_CIELAB": {"L*": 69, "a*": -1, "b*": -7, "C*": 7}, "sunlight_absorbed_by_an_opaque_piece_percent": 59, "daylight_through_a_10_nm_film_percent": 30, "width_of_hyperbolic_range_eV": 0.0, "absorption_of_a_small_sphere_in_water_um2_per_um3": {"400 to 700 nm": 9.9, "700 to 1350 nm": 6.0}, "mean_interband_ε2_from_800_to_2500_nm": 13}, "structure": {"cell": {"a": 8.383, "b": 9.024, "c": 14.443}, "sites": [["Sr", "8h", 0, 0.2491, 0], ["Ca", "8f", 0.25, 0.25, 0.25], ["Ag", "8i", 0, 0, 0.332], ["Si", "8i", 0, 0, 0.1628], ["Si", "16n", 0.2435, 0, 0.082]], "relaxed_in": "r²SCAN", "starting_structure": "a calculated one from the Open Quantum Materials Database"}, "ground_state": {"method": "r²SCAN", "program": "dft", "energy_above_hull_meV_per_atom": 8, "magnetic_order": "none"}, "notes_on_the_results": {"notes": ["The free electrons' plasma energy is 1.81 eV (2.1 along a, 1.4 along b and 1.9 along c). The plasmon is given for light polarised along a, where the crystal conducts best. That polarisation's ε₁ first rises through zero at 0.45 eV, but with an ε₂ of 9.7 that is too damped to count as a plasmon. The lowest zero that is sharp, or has little loss, is the plasmon at 12.98 eV.", "Up to 8 eV, the mean ε₂ of the transitions between bands has local peaks of 22 at 0.9 eV and 18 at 2.6 eV. For light polarised along a, the ε₂ of the transitions between bands is already over 1 at 0.3 eV, the lowest energy that is looked at, so no onset is given. A clear window, in which it stays under 1 just above the plasmon, is looked for only where the plasmon lies under 5 eV.", "At 633 nm, by axis, ε is 15 + 15i along a, 4.6 + 4.7i along b and 16 + 15i along c. Depending on the polarisation, it reflects 45% along a, 23% along b and 45% along c, a contrast of 22 points.", "The absorption of a small sphere of it in water has no strong, clear peak between 0.5 and 5 eV, but rises to 68 μm² per μm³ by 5 eV. The sphere's plasmon needs ε₁ near −3.5 and a small ε₂.", "From 3.48 eV to 6.02 eV, ε₁ is negative for one polarisation and positive for another, and that is the widest of several such stretches. But to count as hyperbolic it has to be larger in size than ε₂ in both, and no such range is 0.05 eV wide. Within that stretch it comes nearest at 4.15 eV, where ε is −4.9 + 12i along a, 3.7 + 8.8i along b and −5.0 + 12i along c."]}, "run_times": {"this_property": ["r²SCAN single point with independent-particle optics (12 atoms, 243 k-points, 149 bands, k·p interpolation between the k-points): 2.1 min on 4 vCPUs (AMD EPYC)."]}}